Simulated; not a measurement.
{"material": "Hf0.5Zr0.5O2 with uncompensated vacancies on 3.12% of the O sites, as a (111) film at 0% biaxial strain", "series": ["Hf0.5Zr0.5O2 with n uncompensated anion vacancies, in a cell of 32 formula units, as a (111) film at 0% strain: the number n changes", "Fluorite oxides with 2 uncompensated anion vacancies, in a cell of 32 formula units, as a (111) film at 0% strain: the host changes", "Hf0.5Zr0.5O2 with 2 uncompensated anion vacancies, in a cell of 32 formula units, as a (111) film: the strain changes"], "method": "Plane-wave PAW DFT in our DFT code, with static nuclei, in a neutral periodic cell of 32 formula units, Hf16Zr16O62. Structures were searched with the learned potential PET-MAD, which also proposed the steps, and relaxed on r²SCAN+rVV10's forces at the k-point (¼, ¼, ¼). Values in r²SCAN, PBEsol and LDA are each relaxed again in that functional, on its own lattice, and HSE06's are single points on the r²SCAN+rVV10 structures. Energies, gaps and charges are taken on four k-points that include Γ, after a search for lower electronic states, which also tries spin in the main method, and in the others if the gap is narrow. A gap is between the last filled and the first empty level there, a defect's included. The smooth cutoff is centred at 570 eV, or 510 eV in HSE06. The film is a bulk cell with no surfaces, whose plane is held at this strain from the same composition's stress-free polar phase (positive is tensile). It can stretch and shear out of that plane. The polar phase's long axis is a, its polar and spacer layers alternate along b, and its polar axis is c. Space groups are those of the pure oxides. Each phase was tested for a plateau by relaxing its atoms further, towards 0.001 eV/Å, and then its cell if they moved, and any fall of over 0.5 meV per formula unit was kept. The cations are in one fixed quasi-random arrangement. Coordinations are Hoppe's effective ones, with their weighted bond lengths. Uncompensated vacancies were put in one at a time, and r²SCAN+rVV10 tried each on every distinct site of each stress-free phase. The search for the tetragonal phase leans against forms in which Hf and Zr lose their eighth bond, and of two searches for a sevenfold phase, one that keeps it whole is preferred to one that half collapses. Each rival phase is clamped to the same plane, in the lowest of the orientations that fit it best. The polar phase has the film's named orientation, and is listed again in its own lowest one, which is the fair match for its rivals. Lattices are in the first one's axes. The orientations that are tried follow the pure phase's shape and symmetry, so with dopants or vacancies an untried one can lie lower. The other methods keep the main one's orientations, which needn't be their lowest, as the functionals differ in how far they favour a denser one. A phase that wasn't found may last in an orientation that fits less well. Two cells' levels are lined up by the mean electrostatic potential at their O atoms. There is no vibrational, surface or interface energy.", "known_errors": ["The checks against measurements give mean differences, for r²SCAN+rVV10 unless another method is named. Our marks were set beforehand. A value's is in brackets, and changes between compositions or stresses have to be within 50% of their size, with 80% going the right way.", "The polar phase's lattice constants, against measured ones of HfO2 with Ce, Y or Zr and of ZrO2: 0.6% off on 16 values (mark 1%). This met our marks.", "The HSE06 gap, against a film of Hf0.5Zr0.5O2: 6% too high on 1 value (mark 10%). This met our marks.", "The tetragonal phase's energy over the monoclinic's at 0 K, against the heats of that change in hot HfO2 and ZrO2: 28% too high on 2 values (mark 30%); the change is 98% off. This missed our marks.", "Whether the dopants with which one lab found a high remanent polarisation (Y, La, Sr, Ba, Nd, Sm and Er) favour polar over monoclinic HfO2, at 6.25%, more than those with a low one (Al, Ga, In, Mg, Co and Ni): 42 of 42 pairs go the right way. This met our marks. The order within either group wasn't tested.", "Which way HfO2's phases move with more Y, Sr, Ba, Mg or Ce, against experiment: 5 of 6 go the right way. This met our marks. The wrong one is Mg's.", "Other dopants weren't checked, nor the effects of vacancies or strain.", "VASP's r²SCAN+rVV10 differs by 6% on 23 energies (of 36 meV per formula unit on average).", "In undoped crystals, on 33 energies (of 47 meV per formula unit on average), the differences from the RPA are 6% for r²SCAN+rVV10, 33% for r²SCAN, 13% for PBEsol, 35% for LDA and 50% for HSE06.", "A doped cell's stress-free phases are searched twice, the second time harder. So a lower form may remain.", "Another quasi-random arrangement of the dopants changed 84 energies between phases by 24% on average, and 28 meV per formula unit at most."], "doubts": ["Some of these results are doubtful; see the notes after them."], "energy_over_the_polar_phase_meV_per_formula_unit": {"monoclinic (P2₁/c)": {"r²SCAN+rVV10": 53.0, "r²SCAN": 34.0, "PBEsol": 45.7, "LDA": 65.4, "HSE06": 21.1, "methods_agree_on_the_sign": "yes"}, "antipolar orthorhombic (Pbca)": {"r²SCAN+rVV10": -18.1, "r²SCAN": -14.5, "PBEsol": -15.8, "LDA": -17.8, "HSE06": -12.7, "methods_agree_on_the_sign": "yes"}, "tetragonal (P4₂/nmc)": {"r²SCAN+rVV10": 44.0, "r²SCAN": 46.2, "PBEsol": 43.5, "LDA": 32.2, "HSE06": 44.6, "methods_agree_on_the_sign": "yes"}, "best-oriented polar": {"r²SCAN+rVV10": 0.0, "r²SCAN": 0.0, "PBEsol": 0.0, "LDA": 0.0, "HSE06": 0.0, "methods_agree_on_the_sign": "too close to tell"}}, "lowest_of_these": {"r²SCAN+rVV10": "antipolar", "r²SCAN": "antipolar", "PBEsol": "antipolar", "LDA": "antipolar", "HSE06": "antipolar"}, "changes": {"from": "Hf0.5Zr0.5O2 with uncompensated vacancies on 3.12% of the O sites, stress-free", "the monoclinic (P2₁/c) phase's energy over that of the polar phase in the film's named orientation, in meV per formula unit": {"r²SCAN+rVV10": 81.8, "r²SCAN": 78.8, "PBEsol": 88.5, "LDA": 96.9, "HSE06": 74.5, "methods_agree_on_the_sign": "yes"}, "the antipolar orthorhombic (Pbca) phase's energy over that of the polar phase in the film's named orientation, in meV per formula unit": {"r²SCAN+rVV10": 0.7, "r²SCAN": 0.9, "PBEsol": 0.6, "LDA": 0.4, "HSE06": 0.2, "methods_agree_on_the_sign": "too close to tell"}, "the tetragonal (P4₂/nmc) phase's energy over that of the polar phase in the film's named orientation, in meV per formula unit": {"r²SCAN+rVV10": 0.5, "r²SCAN": 0.2, "PBEsol": 0.6, "LDA": 1.5, "HSE06": 0.4, "methods_agree_on_the_sign": "too close to tell"}, "the polar phase's gap, in eV": {"r²SCAN+rVV10": 0.0, "r²SCAN": -0.01, "PBEsol": 0.0, "LDA": 0.0, "HSE06": 0.0, "methods_agree_on_the_sign": "too close to tell"}, "the polar phase's last filled and first empty levels, in eV": {"HSE06": [0.0, 0.0]}}, "phases": {"polar orthorhombic (Pca2₁)": {"search": "PET-MAD relaxed 1 start, of which 1 kept this phase, and r²SCAN+rVV10 refined 2.", "r²SCAN+rVV10": {"a_b_c_A": [5.247, 5.044, 5.042], "volume_per_cation_site_A3": 33.37, "by_element": {"Hf": {"coordination": 6.7, "bond_A": 2.133, "bader_charge_e": 2.71}, "Zr": {"coordination": 6.4, "bond_A": 2.14, "bader_charge_e": 2.55}, "O": {"coordination": 3.4, "bond_A": 2.135, "bader_charge_e": -1.36}}, "mean_anion_shifts_from_fluorite_A": {"tetragonal_along_a": 0.365, "polar_along_c": 0.306, "antipolar_along_c": 0.301}, "mean_stress_in_the_plane_GPa": 0.1, "rms_shift_from_the_pure_phase_A": 0.04}, "r²SCAN": {"a_b_c_A": [5.261, 5.057, 5.059]}, "PBEsol": {"a_b_c_A": [5.239, 5.04, 5.034]}, "LDA": {"a_b_c_A": [5.195, 5.002, 4.989]}, "gap_eV": {"r²SCAN+rVV10": 1.73, "r²SCAN": 1.71, "PBEsol": 1.41, "LDA": 1.38, "HSE06": 2.36}, "lowest_sites_found": [{"what": "anion vacancy", "bonded_sites": ["Zr", "Zr", "Zr", "Zr"], "nearest_vacancy_A": 3.5}, {"what": "anion vacancy", "bonded_sites": ["Hf", "Zr", "Zr", "Zr"], "nearest_vacancy_A": 3.5}]}, "monoclinic (P2₁/c)": {"search": "PET-MAD relaxed 2 starts, of which 2 kept this phase, and r²SCAN+rVV10 refined 3.", "r²SCAN+rVV10": {"a_b_c_A": [5.076, 5.177, 5.374], "angles_deg": [85.0, 88.2, 90.4], "volume_per_cation_site_A3": 35.16, "by_element": {"Hf": {"coordination": 6.3, "bond_A": 2.119, "bader_charge_e": 2.73}, "Zr": {"coordination": 5.9, "bond_A": 2.129, "bader_charge_e": 2.54}, "O": {"coordination": 3.2, "bond_A": 2.127, "bader_charge_e": -1.36}}, "mean_stress_in_the_plane_GPa": 3.5}, "r²SCAN": {"a_b_c_A": [5.087, 5.19, 5.398], "angles_deg": [84.9, 88.2, 90.4]}, "PBEsol": {"a_b_c_A": [5.073, 5.174, 5.369], "angles_deg": [85.0, 88.1, 90.3]}, "LDA": {"a_b_c_A": [5.033, 5.135, 5.31], "angles_deg": [85.1, 88.3, 90.3]}, "gap_eV": {"r²SCAN+rVV10": 1.27, "r²SCAN": 1.27, "PBEsol": 0.96, "LDA": 0.92, "HSE06": 1.84}, "last_filled_and_first_empty_levels'_shifts_from_the_polar_phase_eV": {"HSE06": [0.47, -0.05]}, "lowest_sites_found": [{"what": "anion vacancy", "bonded_sites": ["Zr", "Zr", "Zr", "Zr"], "nearest_vacancy_A": 2.6}, {"what": "anion vacancy", "bonded_sites": ["Zr", "Zr", "Zr"], "nearest_vacancy_A": 2.6}]}, "antipolar orthorhombic (Pbca)": {"search": "PET-MAD relaxed 4 starts, of which 4 kept this phase, and r²SCAN+rVV10 refined 3.", "r²SCAN+rVV10": {"a_b_c_A": [5.241, 5.045, 5.027], "angles_deg": [90.2, 90.3, 90.0], "volume_per_cation_site_A3": 33.22, "by_element": {"Hf": {"coordination": 6.8, "bond_A": 2.135, "bader_charge_e": 2.72}, "Zr": {"coordination": 6.4, "bond_A": 2.144, "bader_charge_e": 2.55}, "O": {"coordination": 3.4, "bond_A": 2.138, "bader_charge_e": -1.36}}, "mean_stress_in_the_plane_GPa": 0.9}, "r²SCAN": {"a_b_c_A": [5.252, 5.06, 5.042], "angles_deg": [90.1, 90.3, 90.0]}, "PBEsol": {"a_b_c_A": [5.234, 5.038, 5.02], "angles_deg": [90.2, 90.2, 90.0]}, "LDA": {"a_b_c_A": [5.194, 4.994, 4.979], "angles_deg": [90.2, 90.2, 90.1]}, "gap_eV": {"r²SCAN+rVV10": 1.79, "r²SCAN": 1.77, "PBEsol": 1.42, "LDA": 1.38, "HSE06": 2.43}, "last_filled_and_first_empty_levels'_shifts_from_the_polar_phase_eV": {"HSE06": [-0.02, 0.04]}, "lowest_sites_found": [{"what": "anion vacancy", "bonded_sites": ["Zr", "Zr", "Zr", "Zr"], "nearest_vacancy_A": 3.7}, {"what": "anion vacancy", "bonded_sites": ["Hf", "Zr", "Zr", "Zr"], "nearest_vacancy_A": 3.7}]}, "tetragonal (P4₂/nmc)": {"search": "PET-MAD relaxed 3 starts, of which 3 kept this phase, and r²SCAN+rVV10 refined 4.", "r²SCAN+rVV10": {"a_b_c_A": [5.186, 5.057, 5.057], "angles_deg": [89.7, 90.6, 90.5], "volume_per_cation_site_A3": 33.15, "by_element": {"Hf": {"coordination": 6.5, "bond_A": 2.136, "bader_charge_e": 2.73}, "Zr": {"coordination": 6.4, "bond_A": 2.157, "bader_charge_e": 2.55}, "O": {"coordination": 3.3, "bond_A": 2.145, "bader_charge_e": -1.36}}, "mean_stress_in_the_plane_GPa": 0.0, "rms_shift_from_the_pure_phase_A": 0.05, "share_of_Hf_and_Zr_with_eight_bonds_of_those_that_vacancies_allow": 1}, "r²SCAN": {"a_b_c_A": [5.207, 5.07, 5.068], "angles_deg": [89.7, 90.5, 90.4]}, "PBEsol": {"a_b_c_A": [5.171, 5.05, 5.051], "angles_deg": [89.7, 90.6, 90.6]}, "LDA": {"a_b_c_A": [5.113, 5.012, 5.012], "angles_deg": [89.6, 90.7, 90.8]}, "gap_eV": {"r²SCAN+rVV10": 1.32, "r²SCAN": 1.35, "PBEsol": 1.0, "LDA": 0.92, "HSE06": 1.93}, "last_filled_and_first_empty_levels'_shifts_from_the_polar_phase_eV": {"HSE06": [0.52, 0.08]}, "lowest_sites_found": [{"what": "anion vacancy", "bonded_sites": ["Hf", "Zr", "Zr", "Zr"], "nearest_vacancy_A": 4.4}, {"what": "anion vacancy", "bonded_sites": ["Zr", "Zr", "Zr", "Zr"], "nearest_vacancy_A": 4.4}]}, "best-oriented polar": {"search": "PET-MAD relaxed 4 starts, of which 4 kept this phase, and r²SCAN+rVV10 refined 4.", "r²SCAN+rVV10": {"a_b_c_A": [5.247, 5.045, 5.042], "volume_per_cation_site_A3": 33.37, "by_element": {"Hf": {"coordination": 6.7, "bond_A": 2.133, "bader_charge_e": 2.71}, "Zr": {"coordination": 6.4, "bond_A": 2.14, "bader_charge_e": 2.55}, "O": {"coordination": 3.4, "bond_A": 2.135, "bader_charge_e": -1.36}}, "mean_stress_in_the_plane_GPa": 0.1}, "r²SCAN": {"a_b_c_A": [5.261, 5.057, 5.059]}, "PBEsol": {"a_b_c_A": [5.239, 5.039, 5.034]}, "LDA": {"a_b_c_A": [5.195, 5.002, 4.99]}, "gap_eV": {"r²SCAN+rVV10": 1.73, "r²SCAN": 1.71, "PBEsol": 1.41, "LDA": 1.38, "HSE06": 2.36}, "last_filled_and_first_empty_levels'_shifts_from_the_polar_phase_eV": {"HSE06": [0.0, 0.0]}}, "non-polar orthorhombic (Pbcn)": {"not_found": "It wasn't found without stress, so it wasn't tried as a film."}}, "r²SCAN+rVV10_structure_of_the_polar_phase": {"cell_A": [[10.495, 0.007, -0.003], [0.0, 10.089, -0.003], [0.0, 0.007, 10.084]], "fractional_positions": {"Hf": "0.0154 0.0078 0.9999; 0.0161 0.0101 0.4996; 0.9827 0.2403 0.7497; 0.0156 0.5093 0.5013; 0.9836 0.7417 0.2495; 0.2661 0.2426 0.5002; 0.2670 0.7414 0.5002; 0.4838 0.2419 0.2509; 0.4831 0.2403 0.7505; 0.5158 0.5090 0.0017; 0.5164 0.5087 0.4999; 0.4845 0.7401 0.2507; 0.7343 0.0084 0.7499; 0.7663 0.2395 0.0008; 0.7656 0.2409 0.4996; 0.7675 0.7410 0.9990", "Zr": "0.9844 0.2426 0.2500; 0.0135 0.5093 0.9949; 0.9874 0.7396 0.7473; 0.2344 0.0087 0.2510; 0.2329 0.0098 0.7478; 0.2652 0.2422 0.9997; 0.2331 0.5096 0.2488; 0.2335 0.5076 0.7510; 0.2663 0.7433 0.0003; 0.5163 0.0091 0.0008; 0.5159 0.0093 0.4993; 0.4847 0.7417 0.7501; 0.7348 0.0080 0.2507; 0.7338 0.5085 0.2508; 0.7315 0.5050 0.7518; 0.7685 0.7426 0.5025", "O": "0.1327 0.1433 0.1247; 0.1178 0.1461 0.3762; 0.1306 0.1489 0.6245; 0.1157 0.1456 0.8750; 0.0656 0.4121 0.1850; 0.1837 0.4141 0.4374; 0.0587 0.4151 0.6855; 0.1839 0.4151 0.9346; 0.1303 0.6458 0.1192; 0.1171 0.6474 0.3759; 0.1323 0.6470 0.6308; 0.0652 0.9100 0.1820; 0.1848 0.9122 0.4352; 0.0640 0.9148 0.6807; 0.1824 0.9100 0.9294; 0.3835 0.1068 0.1257; 0.3673 0.1074 0.3752; 0.3825 0.1062 0.6247; 0.3669 0.1060 0.8752; 0.3153 0.3390 0.1837; 0.4330 0.3405 0.4321; 0.3125 0.3349 0.6838; 0.4339 0.3411 0.9309; 0.3836 0.6051 0.1256; 0.3673 0.6058 0.3756; 0.3842 0.6059 0.6241; 0.3630 0.6076 0.8754; 0.3156 0.8380 0.1853; 0.4342 0.8384 0.4326; 0.3154 0.8393 0.6809; 0.4354 0.8402 0.9319; 0.6328 0.1462 0.1263; 0.6169 0.1475 0.3757; 0.6329 0.1458 0.6263; 0.6180 0.1455 0.8752; 0.5643 0.4120 0.1827; 0.6827 0.4102 0.4330; 0.5618 0.4099 0.6822; 0.6842 0.4108 0.9369; 0.6323 0.6463 0.1254; 0.6164 0.6453 0.3759; 0.6377 0.6408 0.6255; 0.6160 0.6441 0.8772; 0.5646 0.9114 0.1850; 0.6858 0.9146 0.4355; 0.5663 0.9114 0.6832; 0.6859 0.9106 0.9329; 0.8829 0.1043 0.1243; 0.8673 0.1068 0.3759; 0.8814 0.1042 0.6252; 0.8671 0.1028 0.8747; 0.8143 0.3381 0.1820; 0.9332 0.3403 0.4341; 0.8152 0.3391 0.6800; 0.9329 0.3356 0.9312; 0.8813 0.6055 0.1261; 0.8690 0.6029 0.3835; 0.8696 0.6051 0.8682; 0.8142 0.8368 0.1832; 0.9347 0.8423 0.4284; 0.8153 0.8363 0.6859; 0.9361 0.8357 0.9385"}}, "notes_on_the_results": {"doubts": ["The cell that is listed as the monoclinic phase is strongly distorted, and lies 33% of the way to the tetragonal phase."]}, "run_times": ["one phase's search with PET-MAD, and its r²SCAN+rVV10 relaxations in our DFT code, 5 runs (96 atoms): 59 to 85 s each on 4 vCPUs (AMD EPYC).", "r²SCAN+rVV10 single points in our DFT code with a vacancy on each distinct site, and relaxations with steps from PET-MAD, 5 runs (94 to 95 atoms): 2,392 to 3,809 s each on 4 vCPUs (AMD EPYC).", "r²SCAN+rVV10 single points in our DFT code with a vacancy on each distinct site, and relaxations with steps from PET-MAD, 4 runs (94 to 95 atoms): 1,401 to 2,154 s each on 8 vCPUs (AMD EPYC).", "tighter r²SCAN+rVV10 relaxations of the phases in our DFT code, 6 runs (94 atoms): 57 to 261 s each on 8 vCPUs (AMD EPYC 9755, Intel Xeon).", "one phase's r²SCAN+rVV10 relaxations in our DFT code as a clamped film, with starts and steps from PET-MAD, 5 runs (94 atoms): 496 to 950 s each on 8 vCPUs (AMD EPYC, AMD EPYC 9755, Intel Xeon).", "r²SCAN+rVV10 single points in our DFT code, with a search for lower electronic states and Bader charges (94 atoms): 3,647 s on 8 vCPUs (AMD EPYC 9755).", "the phases, bands and saddle relaxed again in r²SCAN, in our DFT code, with steps from PET-MAD (94 atoms): 6,197 s on 8 vCPUs (AMD EPYC 9755).", "tighter r²SCAN relaxations of the phases in our DFT code (94 atoms): 300 s on 8 vCPUs (AMD EPYC 9755).", "r²SCAN single points in our DFT code, with a search for lower electronic states (94 atoms): 1,203 s on 8 vCPUs (AMD EPYC 9755).", "the phases, bands and saddle relaxed again in PBEsol, in our DFT code, with steps from PET-MAD (94 atoms): 3,779 s on 8 vCPUs (Intel Xeon 6975P-C).", "tighter PBEsol relaxations of the phases in our DFT code (94 atoms): 215 s on 8 vCPUs (AMD EPYC 9755).", "PBEsol single points in our DFT code, with a search for lower electronic states (94 atoms): 185 s on 8 vCPUs (AMD EPYC 9755).", "the phases, bands and saddle relaxed again in LDA, in our DFT code, with steps from PET-MAD (94 atoms): 4,184 s on 8 vCPUs (AMD EPYC 9755).", "tighter LDA relaxations of the phases in our DFT code (94 atoms): 268 s on 8 vCPUs (AMD EPYC 9755).", "LDA single points in our DFT code, with a search for lower electronic states (94 atoms): 182 s on 8 vCPUs (AMD EPYC 9755).", "HSE06 single points in our DFT code, with a search for lower electronic states (94 atoms): 191 s on one H100."]}